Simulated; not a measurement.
{"formula": "Y4Te3S", "space_group": "Cmmm", "property": "Bader charges", "method": {"name": "r²SCAN+rVV10, with Bader's analysis of the density", "program": "our DFT code", "known_error": "In our tests on over 100 crystals, our DFT code's and VASP's mean charges of an element differed by 0.01 e in the median, and by about 0.3 e at most, in perchlorates, where our DFT code's match a calculation with all the electrons."}, "notes": ["Sites are numbered by element in the order of the structure's list, and are given only where an element's atoms differ by 0.05 e or more.", "A Bader charge is not an oxidation state: in a salt it's usually smaller, and in an alloy it also counts how the atoms share the space.", "Our own script averages the atoms' charges, and gives any maximum of the density on a bond between two like atoms of a non-metal or metalloid to those atoms.", "Electrons between the atoms, as in an electride, count as an atom's unless the density has a maximum there.", "The values leave out spin–orbit coupling."], "values": {"mean_charges_e": {"Y": 1.63, "Te": -1.52, "S": -1.95}, "charges_of_unlike_sites_e": {"Te1": -1.41, "Te2": -1.58}, "mean_basin_volumes_Å3": {"Y": 16.9, "Te": 39.9, "S": 28.8}}, "structure": {"cell": {"a": 8.584, "b": 12.045, "c": 4.183}, "sites": [["Y", "4g", 0.2125, 0, 0], ["Y", "4j", 0, 0.2245, 0.5], ["Te", "2c", 0.5, 0, 0.5], ["Te", "4e", 0.25, 0.25, 0], ["S", "2d", 0, 0, 0.5]], "relaxed_in": "r²SCAN+rVV10", "starting_structure": "a calculated one from the Alexandria database"}, "ground_state": {"method": "r²SCAN+rVV10", "program": "our DFT code", "energy_above_hull_meV_per_atom": 54, "magnetic_order": "none"}, "run_times": {"this_property": ["Our DFT code, r²SCAN+rVV10 single point with Bader charges (8 atoms, 384 k-points): 50 s on 4 vCPUs (Intel Xeon)."]}}